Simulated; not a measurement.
{"step": "CH2CHCH2* + O* → CH2CCH2* + OH*", "face": "Ru(0001)", "about": "Part of a network of reactions for the thermal atomic layer deposition of Ru on itself. The slab was cut from the crystal at rev-vdW-DF2's lattice (a = 2.711, c = 4.276 Å), and is 6.4 Å thick, with its lowest 50% of atoms held. In rev-vdW-DF2's tests of this slab with Cl, CO and an adatom, a finer k-mesh than the energies' moved an energy of adsorption by up to 0.01 eV (0.5%), a wider cell (where the site was the same) by 0.01 eV (0.6%), and more held layers by 0.07 eV (3.3%), where the percentages are of those energies' mean size.", "method": "Plane-wave PAW DFT in our DFT code. rev-vdW-DF2 made the structures and vibrations, from starts that learned potentials proposed, and r²SCAN+rVV10, optB88-vdW and RPBE are single points on those structures. optB88-vdW is close kin to rev-vdW-DF2, so their agreement shows little, and RPBE has no dispersion, so it binds large fragments too weakly. A star marks what is adsorbed. Each fragment is alone in its cell on a clean face, where a film that grows is crowded and rough. Energies are electronic, with no zero-point energy unless they say so. The slab is Ru64, with its lowest 32 atoms held, in a cell of 1.02 nm² by 22.5 Å, with a dipole correction. Its k-mesh is 2×2 shifted for structures and 3×3 shifted for energies, which are extrapolated from a Gaussian smearing of 0.2 eV. Each energy had a search for lower electronic states. rev-vdW-DF2's also tested for a magnet, and the other methods have spin only where it found one. Wavenumbers are with the slab held still, so by the reduced mass the stretch of a bond to one of its atoms is too low, by up to about half where that atom is much the lighter. Reactants and products are each at their lowest found, and apart, from runs that aren't among those timed here. Atoms count as bonded within 1.22 times the sum of their covalent radii plus 0.1 Å, and hollows of different stacking aren't told apart.", "search": "The learned potential PET-MAD began 18 scans and 40 guesses with the bonds half made, and refined the lowest, which it also tried at 24 other places. Another learned potential climbed from 32 copies of the lowest tops. DFT tried 2 of the lowest paths, and a lower one may exist. Moves between sites and conformers are taken to be faster than the step. One calculator jumped between all these structures, which is the likely cause of any warning on its trajectory's energy.", "known_errors": ["Against 15 barriers of small molecules on Ru, Rh, Ir and NiAl, derived from measurements (three are those of functionals that match molecular beams, one of them RPBE), the mean absolute error was 0.41 eV (46% of the mean size) in rev-vdW-DF2, 0.50 (55%) in r²SCAN+rVV10, 0.35 (39%) in optB88-vdW and 0.16 (18%) in RPBE. On average rev-vdW-DF2 put the 7 from the gas 0.56 eV (77%) too low, the 5 splittings on the surface 0.29 eV (31%) too low and the 3 recombinations 0.28 eV (22%) too high. In rev-vdW-DF2, 29 differences between them of over 0.2 eV (0.87 on average) were 58% off, and 86% had the right sign. So rev-vdW-DF2 missed our pass mark (0.2 eV and 25%, with differences under 50% off and 85% right in sign). RPBE met it. Trends between faces are barely tested. No measured case had a halogen, a precursor or a large ligand, or was on Mo or a silicide.", "A random 162 steps were searched again on PET-MAD alone, about three times as hard and from another seed. In rev-vdW-DF2 its top was over 0.1 eV lower (about 14% of a typical barrier) in 24, and that much higher in 11. Only 10 of the lower ones were converged saddles that lead to the products, and those were at most 0.5 eV lower.", "As a test of the program alone, VASP made r²SCAN+rVV10 single points on the same structures for 1099 steps of smaller fragments without spin. Its barriers differed from our DFT code's by a mean 0.004 eV (0.6% of their mean size), and by at most 0.03."], "outcome": "The top is a saddle that was converged on DFT's forces, with a negative curvature along its mode. DFT relaxations from its two sides gave the structures before and after it. Those could stop at 0.05 eV/Å, so either may be a shelf and no true minimum.", "top_above_the_reactants_eV": {"rev-vdW-DF2": 1.52, "r²SCAN+rVV10": 1.65, "optB88-vdW": 1.49, "RPBE": 1.45, "range": "0.20 eV, 13% of their mean size (0.16 eV without RPBE)"}, "reaction_energy_eV": {"rev-vdW-DF2": 0.62, "r²SCAN+rVV10": 0.71, "optB88-vdW": 0.58, "RPBE": 0.53, "range": "0.18 eV, 30% of their mean size (0.13 eV without RPBE)", "signs": "agree"}, "rates": {"about": "By transition-state theory, at kT/h over the highest in free energy of the top and the two sides, with no tunnelling, diffusion or count of equivalent paths. Where two fragments meet, a constant is per site, and is to be multiplied by both coverages. The adsorbate's atoms vibrate harmonically on a rigid slab, with imaginary modes and those under 50 cm⁻¹ raised to that, which understates the entropy of what is loosely bound.", "°C": [200, 300, 400], "forward": {"rev-vdW-DF2_zero_point_change_to_the_top_eV": -0.09, "rev-vdW-DF2_prefactor_over_the_top_at_300_°C_per_s": "1.2e+13", "log10_rate_constant_per_s": {"rev-vdW-DF2": [-2.3, 0.5, 2.4], "r²SCAN+rVV10": [-3.6, -0.6, 1.5], "optB88-vdW": [-1.9, 0.8, 2.6], "RPBE": [-1.4, 1.2, 3.0], "range": [2.2, 1.8, 1.5], "range_without_RPBE": [1.7, 1.4, 1.1]}}, "backward": {"rev-vdW-DF2_zero_point_change_to_the_top_eV": -0.08, "rev-vdW-DF2_prefactor_over_the_top_at_300_°C_per_s": "3.5e+12", "log10_rate_constant_per_s": {"rev-vdW-DF2": [3.8, 5.4, 6.4], "r²SCAN+rVV10": [3.4, 5.0, 6.1], "optB88-vdW": [3.7, 5.2, 6.3], "RPBE": [3.6, 5.2, 6.3], "range": [0.4, 0.4, 0.3], "range_without_RPBE": [0.4, 0.4, 0.3]}}}, "in_rev-vdW-DF2": {"apart": {"CH2CHCH2*": "C to 3 Ru (×2); C to 1 Ru", "O*": "O to 3 Ru", "CH2CCH2*": "C to 1 Ru (×2); C to 2 Ru", "OH*": "O to 3 Ru"}, "along_the_path": {"before": {"eV_against_the_top_on_the_structures_mesh": -1.4, "parting_C4–H5_Å": 1.1, "forming_H5–O9_Å": 2.57, "bonded": "C to 1 Ru (×3); O to 3 Ru"}, "top": {"eV_against_the_top_on_the_structures_mesh": 0.0, "parting_C4–H5_Å": 1.51, "forming_H5–O9_Å": 1.24, "bonded": "C to 1 Ru (×2); C to 3 Ru; H to 1 Ru; O to 3 Ru"}, "after": {"eV_against_the_top_on_the_structures_mesh": -0.85, "parting_C4–H5_Å": 4.02, "forming_H5–O9_Å": 0.97, "bonded": "C to 1 Ru (×2); C to 3 Ru; O to 3 Ru"}}, "at_the_top": {"bonds_to_the_slab_Å": {"C1–Ru(s)": [2.16], "C4–Ru(s)": [2.21, 2.42, 2.48], "H5–Ru(s)": [1.92], "C6–Ru(s)": [2.17], "O9–Ru(s)": [2.06, 2.09, 2.2]}, "own_bonds_Å": {"C1–H2": 1.09, "C1–H3": 1.1, "C1–C4": 1.45, "C4–C6": 1.45, "C6–H7": 1.1, "C6–H8": 1.1, "H5–O9": 1.24}, "bader_charge_e": -1.05, "bader_charges_e": {"C1": -0.15, "H2": 0.05, "H3": 0.03, "C4": -0.35, "H5": 0.4, "C6": -0.15, "H7": 0.03, "H8": 0.03, "O9": -0.94}, "work_function_eV": {"clean": 5.3, "with_it": 4.83}, "d_band_centre_of_the_bonded_atoms_when_clean_eV": -1.46, "largest_move_of_a_slab_atom_Å": 0.09, "wavenumbers_cm-1": "1494i 92 182 203 290 324 352 376 426 461 503 641 665 860 902 927 955 1043 1106 1246 1394 1405 1412 2948 2976 3017 3051", "structure_Å": "C1 0.00 0.00 2.18; H2 -0.04 -1.05 2.47; H3 0.70 0.60 2.78; C4 -1.24 0.65 1.81; H5 -2.12 -0.57 1.86; C6 -1.50 2.04 2.14; H7 -0.77 2.55 2.77; H8 -2.54 2.30 2.39; O9 -2.41 -1.70 1.42; Ru(s) 0.30 0.03 0.03; Ru(s) -2.48 0.04 0.08; Ru(s) -1.13 2.37 0.03; Ru(s) -1.05 -2.40 0.04; Ru(s) -3.87 -2.36 0.06"}}, "run_times": ["a search for a fragment's poses with the learned potential PET-MAD (72 atoms): 313 s on 16 vCPUs (AMD EPYC).", "a search for a step's saddles with the learned potential PET-MAD (73 atoms): 2,045 s on 16 vCPUs (Intel Xeon).", "rev-vdW-DF2 search for a saddle and its ends in our DFT code, with the learned potential PET-MAD choosing the steps (73 atoms): 1,836 s on 16 vCPUs (Intel Xeon).", "rev-vdW-DF2 relaxation of a slab in our DFT code (64 atoms): 29 s on 16 vCPUs (AMD EPYC).", "rev-vdW-DF2 single point on a slab in our DFT code, with a search for lower electronic states, 3 runs (64 to 73 atoms): 16 to 310 s each on 16 vCPUs (AMD EPYC).", "r²SCAN+rVV10 single point on a slab in our DFT code, with a search for lower electronic states, 2 runs (64 to 73 atoms): 130 to 255 s each on 16 vCPUs (AMD EPYC, Intel Xeon).", "optB88-vdW single point on a slab in our DFT code, with a search for lower electronic states, 2 runs (64 to 73 atoms): 32 to 190 s each on 16 vCPUs (AMD EPYC, Intel Xeon).", "RPBE single point on a slab in our DFT code, with a search for lower electronic states, 2 runs (64 to 73 atoms): 24 to 189 s each on 16 vCPUs (AMD EPYC, Intel Xeon).", "searches for saddles and their ends with a learned potential, and not DFT (73 atoms): 17 s on one shared H100.", "rev-vdW-DF2 force constants of an adsorbate by finite differences in our DFT code, 2 runs (73 atoms): 859 to 1,891 s each on 16 vCPUs (Intel Xeon)."]}